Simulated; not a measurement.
{"formula": "Cs2NaLi3As2", "space_group": "Pm", "property": "effective masses", "method": {"name": "r²SCAN+rVV10 without spin–orbit coupling or phonons, as the bare bands' conductivity masses, averaged over each edge's carriers at 300 K", "program": "The DFT code and BoltzTraP2 26.3.1", "known_error": "In our tests against HSE06 with spin–orbit coupling, r²SCAN's mean masses were 8% off for the electrons of 12 semiconductors and 13% off for the holes of nine, which were mostly too light."}, "notes": ["A carrier's mass is the harmonic mean over directions.", "The distance to the next band is the least at one k-point, among the states within 0.1 eV of the edge."], "caution": "The crystal's structure or ground state is in some doubt; see the notes after the results.", "values": {"electron_mass_mₑ": 0.25, "electron_masses_by_direction_mₑ": {"at 12° from [101]": 0.21, "at 9° from [10−1]": 0.25, "along b": 0.31}, "electron_density_of_states_mass_mₑ": 0.24, "effective_density_of_conduction_states_at_300_K_per_cm3": 2.9e+18, "conduction_bottom_at": "Γ", "distance_to_the_next_conduction_band_eV": 0.56, "hole_mass_mₑ": 0.73, "hole_masses_by_direction_mₑ": {"along b": 0.3, "along c": 1.4, "along a": 49}, "hole_density_of_states_mass_mₑ": 1.9, "effective_density_of_valence_states_at_300_K_per_cm3": 6.6e+19, "valence_top_at": "Γ", "distance_to_the_next_valence_band_eV": 0.17}, "structure": {"cell": {"a": 6.803, "b": 4.612, "c": 7.158, "beta": 91.1}, "sites": [["Cs", "1a", 0, 0, 0], ["Cs", "1b", 0.1928, 0.5, 0.4687], ["Na", "1a", 0.4798, 0, 0.7888], ["Li", "1a", 0.5384, 0, 0.1858], ["Li", "1b", 0.6843, 0.5, 0.3201], ["Li", "1b", 0.6988, 0.5, 0.6922], ["As", "1a", 0.7557, 0, 0.4941], ["As", "1b", 0.4801, 0.5, 0.0139]], "relaxed_in": "r²SCAN+rVV10", "starting_structure": "a calculated one from the Open Quantum Materials Database"}, "ground_state": {"method": "r²SCAN+rVV10", "program": "dft", "energy_above_hull_meV_per_atom": 28, "magnetic_order": "none"}, "notes_on_the_results": {"notes": ["The remaining notes are on the crystal's structure and ground state.", "At its size, the gap in r²SCAN+rVV10 is typically 20 to 40% too narrow, by our tests, and can be under half the real one."]}, "run_times": {"this_property": ["r²SCAN+rVV10 single point with band energies, 6 runs (8 atoms, 120 k-points): from 11 s (bands at 70 k-points) to 16 s (bands at 320 k-points) on 16 vCPUs (Intel Xeon), summing to 79 s.", "BoltzTraP2, band interpolation and Boltzmann transport (8 atoms, 4 bands, 651 irreducible k-points): 21 s on 4 vCPUs (AMD EPYC).", "Together these used 22 vCPU-minutes."]}}